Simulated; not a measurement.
{"formula": "HoTc2", "space_group": "P6_3/mmc", "property": "electric field gradients and quadrupole couplings", "method": {"name": "r²SCAN", "program": "our DFT code", "known_error": "In our tests on 74 crystals, 83 quadrupole couplings of various elements lay typically 10% from the measured ones, and within 25% four times in five, though small ones can be far off."}, "notes": ["The gradients are for atoms at rest. Vzz is the tensor's principal value of largest size. A coupling is the size of eQVzz/h, for the isotope's tabulated quadrupole moment Q (Stone, IAEA, INDC(NDS)-0833, 2021). A site's number counts its element's sites in the structure's order.", "In our tests on five metals of lanthanides with 4f in the core, each relaxed in both codes, our DFT code's and VASP's gradients at atoms other than the lanthanide and Pt differed by up to a quarter, and small ones and their asymmetries by more.", "Any hyperfine field from the 4f moments of Ho is left out.", "The remaining notes are on the crystal's structure and ground state.", "Ho is calculated as trivalent, with its 4f electrons held in the core, so their moment and levels are left out. Its PAW file is pslibrary's, regenerated with an added f projector that was set by agreement with VASP."], "structure": {"cell": {"a": 5.324, "c": 8.825}, "sites": [["Ho", "4f", "1/3", "2/3", 0.063], ["Tc", "2a", 0, 0, 0], ["Tc", "6h", 0.8286, 0.6572, 0.25]], "relaxed_in": "r²SCAN", "starting_structure": "a calculated one from the Materials Project"}, "values": {"sites": {"Ho": {"Vzz_1e21_V_per_m2": null}, "Tc1": {"Vzz_1e21_V_per_m2": -7.85, "asymmetry": 0.0, "Vzz_axis": "along c", "isotope": "99Tc", "quadrupole_coupling_size_MHz": 24.5, "highest_NQR_line_MHz": 4.08}, "Tc2": {"Vzz_1e21_V_per_m2": -2.81, "asymmetry": 0.74, "Vzz_axis": "at right angles to c", "isotope": "99Tc", "quadrupole_coupling_size_MHz": 8.75, "highest_NQR_line_MHz": 1.39}}}, "ground_state": {"method": "r²SCAN", "program": "our DFT code", "energy_above_hull_meV_per_atom": 0, "magnetic_order_without_4f_moments": "none"}, "notes_on_the_results": {"notes": ["In 10²¹ V/m², Vzz comes out as +1.15 (asymmetry 0.00) at Ho. That isn't given as a value, since the 4f electrons are frozen as a round shell, which leaves out their own gradient.", "At Tc2, a coarser mesh of k-points changes the gradient by 19%.", "By Löwdin's projections, Tc1's d orbitals hold 6.13 electrons, and dxy + dx²−y² − (dxz + dyz)/2 − dz² is +0.16, with z along the axis of Vzz; Tc2's d orbitals hold 6.12 electrons, and dxy + dx²−y² − (dxz + dyz)/2 − dz² is +0.16, with z along the axis of Vzz. These counts move charge from anions to cations, so they compare only between sites with like neighbours, and to about 0.03 electron. A positive imbalance makes Vzz more positive, but uneven p orbitals, which aren't counted, often outweigh it."]}, "run_times": {"this_property": ["Our DFT code, r²SCAN single point with electric field gradients (12 atoms, 1,152 k-points): 8 s on 16 vCPUs (AMD EPYC).", "Our DFT code, r²SCAN single point with electric field gradients (12 atoms, 600 k-points): 20 s on 4 vCPUs (AMD EPYC).", "Our DFT code, r²SCAN single point (12 atoms, 600 k-points): 41 s on 4 vCPUs (AMD EPYC).", "Together these used 6.2 vCPU-minutes."]}}